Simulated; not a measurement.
{"formula": "CuMg3Sn2S8", "space_group": "Imm2", "property": "phonon spectrum", "method": {"name": "harmonic phonons by finite displacements in r²SCAN", "program": "The DFT code for the forces and phonopy 4.13 for the interpolation, with our own scripts for the force constants and sums", "known_error": "In our tests on crystals that r²SCAN makes magnetic metals, the highest optical frequency at Γ, without any longitudinal shift, was typically 4% from the measured one and at worst 19% (12 crystals), but it gave a stable ferromagnet (hcp Co) a large imaginary mode in two programs."}, "notes": ["The force constants are from frozen waves at 5 distinct wavevectors, on a superlattice that is at least 14 Å across.", "The electrons are smeared by 0.15 eV, which weakens any anomaly that comes from the Fermi surface.", "The sums over the modes are given whether or not the crystal survives to each temperature, and leave out anharmonicity, thermal expansion, the electrons' part and the spins' part.", "The k-points can move a metal's low modes far: in our tests a denser mesh raised one by half in one metal, and made a large imaginary one real in another.", "The spectrum is that of this magnetic state, and weak moments that the real metal lacks could hide an instability.", "An instability that the Fermi surface causes between the calculated wavevectors could be missed, as could a weak one to a uniform strain.", "The Debye temperature is that of a Debye spectrum with the same mean frequency, and can lie far from the usual one, which rests on the sound waves.", "The dispersion's lines are in the reciprocal axes of the conventional cell, and run from Γ up to the wave that doubles the primitive cell. A point with * is interpolated, which is least sure for the lowest branches, and can make a real mode imaginary.", "Wavevectors q are in the reciprocal axes of the conventional cell.", "The values leave out spin–orbit coupling.", "The remaining notes are on the crystal's structure and ground state.", "r²SCAN can give a metal moments that are too large, or that the real one lacks, and can choose the wrong order."], "values": {"has_imaginary_modes": false, "highest_frequency_cm-1": 426, "optical_frequencies_at_gamma_cm-1": [67, 76, 93, 95, 100, 105, 127, 133, 140, 141, 143, 170, 183, 191, 193, 199, 209, 214, 226, 238, 239, 241, 245, 256, 268, 268, 280, 281, 282, 286, 289, 289, 292, 301, 330, 335, 357, 379, 403], "frequencies_at_zone_boundary_cm-1": {"q = (1/2, 0, 1/2)": [48, 50, 67, 83, 87, 92, 98, 102, 113, 115, 145, 149, 164, 174, 184, 185, 199, 201, 203, 209, 219, 224, 236, 238, 243, 249, 250, 263, 267, 269, 272, 280, 285, 291, 296, 296, 308, 318, 346, 352, 396, 400], "q = (0, 1/2, 1/2)": [51, 55, 60, 69, 81, 103, 104, 105, 113, 121, 144, 156, 157, 174, 175, 184, 199, 201, 212, 218, 221, 228, 228, 237, 241, 243, 245, 254, 268, 270, 270, 282, 288, 293, 293, 299, 309, 318, 333, 351, 370, 426], "q = (0, 0, 1)": [60, 67, 77, 81, 88, 98, 104, 111, 114, 138, 148, 152, 157, 164, 169, 190, 194, 198, 214, 225, 225, 226, 231, 244, 245, 251, 254, 261, 265, 267, 279, 280, 283, 289, 292, 293, 308, 319, 332, 346, 398, 410], "q = (1/2, 1/2, 0)": [66, 66, 75, 77, 91, 109, 109, 111, 116, 127, 135, 150, 158, 168, 182, 183, 191, 202, 204, 209, 232, 235, 238, 240, 244, 244, 256, 256, 265, 265, 275, 284, 289, 290, 294, 300, 310, 311, 343, 348, 366, 426]}, "dispersion_cm-1": {"(ζ, 0, 0)": {"ζ = 0": [0, 0, 0, 67, 76, 93, 95, 100, 105, 127, 133, 140, 141, 143, 170, 183, 191, 193, 199, 209, 214, 226, 238, 239, 241, 245, 256, 268, 268, 279, 281, 282, 286, 289, 289, 292, 301, 330, 335, 357, 379, 403], "ζ = 1/2*": [47, 62, 71, 83, 88, 91, 92, 106, 112, 131, 133, 144, 161, 166, 187, 187, 199, 201, 204, 212, 215, 222, 231, 234, 245, 256, 258, 263, 267, 273, 276, 279, 288, 289, 290, 294, 311, 318, 345, 349, 396, 400], "ζ = 1": [60, 67, 77, 81, 88, 98, 104, 111, 114, 138, 148, 152, 157, 164, 169, 190, 194, 198, 214, 225, 225, 226, 231, 244, 245, 251, 254, 261, 265, 267, 279, 280, 283, 289, 292, 293, 308, 319, 332, 346, 398, 410]}, "(0, ζ, 0)": {"ζ = 0": [0, 0, 0, 67, 76, 93, 95, 100, 105, 127, 133, 140, 141, 143, 170, 183, 191, 193, 199, 209, 214, 226, 238, 239, 241, 245, 256, 268, 268, 279, 281, 282, 286, 289, 289, 292, 301, 330, 335, 357, 379, 403], "ζ = 1/2*": [47, 65, 66, 82, 82, 96, 102, 109, 113, 120, 141, 148, 158, 165, 174, 192, 201, 205, 213, 214, 217, 226, 230, 235, 238, 242, 248, 260, 268, 272, 278, 283, 288, 291, 293, 294, 307, 320, 332, 349, 370, 426], "ζ = 1": [60, 67, 77, 81, 88, 98, 104, 111, 114, 138, 148, 152, 157, 164, 169, 190, 194, 198, 214, 225, 225, 226, 231, 244, 245, 251, 254, 261, 265, 267, 279, 280, 283, 289, 292, 293, 308, 319, 332, 346, 398, 410]}, "(0, 0, ζ)": {"ζ = 0": [0, 0, 0, 67, 76, 93, 95, 100, 105, 127, 133, 140, 141, 143, 170, 183, 191, 193, 199, 209, 214, 226, 238, 239, 241, 245, 256, 268, 268, 279, 281, 282, 286, 289, 289, 292, 301, 330, 335, 357, 379, 403], "ζ = 1/2*": [41, 43, 73, 74, 84, 86, 99, 104, 105, 128, 137, 144, 154, 158, 164, 194, 197, 204, 211, 215, 219, 225, 236, 237, 241, 248, 249, 257, 266, 275, 276, 276, 286, 291, 294, 297, 305, 323, 334, 352, 398, 401], "ζ = 1": [60, 67, 77, 81, 88, 98, 104, 111, 114, 138, 148, 152, 157, 164, 169, 190, 194, 198, 214, 225, 225, 226, 231, 244, 245, 251, 254, 261, 265, 267, 279, 280, 283, 289, 292, 293, 308, 319, 332, 346, 398, 410]}}, "density_of_states": {"bin_width_cm-1": 25, "percent_of_modes": [0, 1, 6, 8, 8, 5, 6, 6, 10, 11, 10, 14, 5, 4, 2, 1, 2, 0]}, "mean_frequency_cm-1": 213, "mean_frequency_by_element_cm-1": {"Cu": 119, "Mg": 241, "Sn": 128, "S": 236}, "debye_temperature_of_the_mean_frequency_K": 410, "widest_gap_cm-1": 9, "branch_groups": [{"branches": 40, "range_cm-1": [0, 357], "kinetic_energy_percent": {"S": 57, "Mg": 21, "Sn": 15}}, {"branches": 2, "range_cm-1": [366, 426], "kinetic_energy_percent": {"S": 63, "Mg": 37}}], "zero_point_energy_meV_per_atom": 39.7, "vibrational_free_energy_meV_per_atom": {"50 K": 39, "100 K": 37, "200 K": 22, "298 K": -3, "600 K": -120, "1000 K": -335}, "vibrational_entropy_J_per_K_mol_atoms": {"50 K": 2.4, "100 K": 8.3, "200 K": 19.8, "298 K": 28.4, "600 K": 44.9, "1000 K": 57.5}, "isochoric_heat_capacity_J_per_K_mol_atoms": {"50 K": 4.9, "100 K": 12.6, "200 K": 20.2, "298 K": 22.6, "600 K": 24.3, "1000 K": 24.7}, "isochoric_specific_heat_at_298_K_J_per_g_K": 0.501, "mean_on_site_force_constant_N_per_m": {"Cu": 61, "Mg": 94, "Sn": 154, "S": 117}, "rms_displacement_along_one_axis_at_298_K_Å": {"Cu": 0.113, "Mg": 0.108, "Sn": 0.097, "S": 0.097}, "rms_displacement_along_one_axis_at_0_K_Å": {"Cu": 0.051, "Mg": 0.059, "Sn": 0.039, "S": 0.052}, "rms_displacement_by_axis_at_298_K_Å": {"Cu": {"a": 0.125, "b": 0.105, "c": 0.109}, "Mg": {"a": 0.11, "b": 0.108, "c": 0.106}, "Sn": {"a": 0.107, "b": 0.09, "c": 0.093}, "S": {"a": 0.1, "b": 0.095, "c": 0.096}}}, "structure": {"cell": {"a": 7.375, "b": 7.531, "c": 10.474}, "sites": [["Cu", "2a", 0, 0, 0], ["Mg", "2b", 0, 0.5, 0.2823], ["Mg", "4c", 0.2503, 0, 0.3897], ["Sn", "4d", 0, 0.2502, 0.6402], ["S", "4c", 0.24, 0, 0.6346], ["S", "4c", 0.2524, 0, 0.1409], ["S", "4d", 0, 0.23, 0.4017], ["S", "4d", 0, 0.2585, 0.8821]], "relaxed_in": "r²SCAN", "starting_structure": "a calculated one from the Materials Project"}, "ground_state": {"method": "r²SCAN", "program": "dft", "energy_above_hull_meV_per_atom": 64, "magnetic_order": "ferromagnetic"}, "notes_on_the_results": {"notes": ["The zone's boundary is listed only where a wave doubles the cell. The softest mode there has 62% of its kinetic energy on Sn and 29% on S, and moves the atoms mostly along b. Sn moves furthest.", "The forces are those of its calculated ferromagnetic order at 0 K.", "The remaining notes are on the crystal's structure and ground state.", "The ground state's Fermi level lies about 0.3 eV below a gap of about 0.6 eV, with 1 hole between them for every 14 atoms."]}, "run_times": {"this_property": ["r²SCAN single point, 114 runs (spin-polarised): from 24 s (14 atoms, 128 k-points) to 79 s (28 atoms, 64 k-points) on 16 vCPUs (AMD EPYC), summing to 99 min.", "phonopy, phonon spectrum and thermal properties from given force constants (14 atoms): 2 s on 4 vCPUs (AMD EPYC).", "phonopy, phonon density of states from given force constants (14 atoms): 1 s on 4 vCPUs (AMD EPYC).", "phonopy, phonon dispersion from given force constants (14 atoms): 1 s on 4 vCPUs (AMD EPYC).", "Together these used 26 vCPU-hours."]}}